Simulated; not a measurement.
{"formula": "ZnCr2SnO6", "space_group": "R3", "property": "band gap and magnetic moments under pressure", "method": {"name": "r²SCAN+U (U = 1 eV on Cr), from cells of slightly less and more volume with the shape and atoms relaxed, at 0 K", "program": "dft", "known_error": "In our tests of r²SCAN on nine mostly stiff crystals without moments, the gap's dE/d ln V was on average 1.0 eV from the measured one and its dE/dP 7 meV per GPa, though a soft crystal's error per GPa can be many times that, and those tests say nothing of a magnet's slopes."}, "notes": ["The slopes leave out spin–orbit coupling, which can change them.", "The remaining notes are on the crystal's structure and ground state.", "In our tests on oxides, the gap in r²SCAN with a U missed measured ones by 0.5 eV on average, and was about as often too wide as too narrow.", "r²SCAN+U can choose the wrong magnetic order, or give one to a crystal that really has none."], "structure": {"cell": {"a": 5.142, "c": 13.744}, "sites": [["Zn", "3a", 0, 0, 0], ["Cr", "3a", 0, 0, 0.2149], ["Cr", "3a", 0, 0, 0.7165], ["Sn", "3a", 0, 0, 0.5111], ["O", "9b", 0.0388, 0.6853, 0.7877], ["O", "9b", 0.047, 0.3574, 0.2858]], "relaxed_in": "r²SCAN+U (U = 1 eV on Cr)", "starting_structure": "a calculated one from the Alexandria database"}, "values": {"gap_slope_with_pressure_meV_per_GPa": 12.8, "gap_slope_with_log_volume_eV": -2.61, "least_direct_gap_slope_with_log_volume_eV": -2.61, "log_moment_slope_with_log_volume": 0.17, "hydrostatic_bulk_modulus_GPa": 204}, "ground_state": {"method": "r²SCAN+U", "program": "dft", "energy_above_hull_meV_per_atom": 104, "band_gap_eV": 2.67, "band_gap_with_spin_orbit_eV": 2.67, "magnetic_order": "ferromagnetic"}, "notes_on_the_results": {"notes": ["With 2% less and more volume (steps of 0.02 in ln V), and the shape and atoms relaxed, in the same magnetic order, the pressure changes by +4.26 and −3.91 GPa, which is a bulk modulus of 204 GPa. Each 1% of volume changes a by 0.28% and c by 0.45%.", "The r²SCAN+U gap changes by +52 meV when squeezed and by −53 meV when stretched, so dE/d ln V is −2.61 eV and dE/dP is 12.8 meV per GPa.", "The gap stays direct, so the least direct gap has nearly the same slope.", "The integral of the spin density's size, which is 0.63 μB per atom, changes by −0.34% when squeezed and by +0.36% when stretched, so d ln m/d ln V is 0.17. The net moment doesn't change."]}, "run_times": {"this_property": ["r²SCAN+U relaxation in a fixed cell, 5 runs (10 atoms, 432 k-points, spin-polarised): from 15 s (2 steps) to 26 s (5 steps) on 16 vCPUs (AMD EPYC), summing to 1.7 min.", "r²SCAN+U single point with band energies, 3 runs (10 atoms, 432 k-points, bands at 40 k-points, spin-polarised): 11 to 12 s each on 16 vCPUs (AMD EPYC), summing to 35 s.", "Together these used 36 vCPU-minutes."]}}